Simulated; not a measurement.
{"material": "TaSi₂ on AlAs(001)", "family": "semiconductors under one contact", "design": {"semiconductor": "AlAs", "face": "(001)", "contact": "TaSi2"}, "name": "TaSi₂ on AlAs(001)", "semiconductor": "AlAs", "semiconductor_face": "(001)", "contact": "TaSi2", "contact_structure": "CrSi₂ type", "contact_space_group": "P6_222", "spin": "none, so any magnetic order is left out", "terminating_element": null, "segregated_element": null, "method": "Periodic cells of alternating semiconductor and contact, each with two interfaces and its own orientation of the contact, which takes the strain. The learned potential PET-MAD chose each cell's endings and arrangement. Our DFT code then relaxed all but the semiconductor's middle in r²SCAN (PAW, 480 eV). A barrier joins r²SCAN's Fermi level to the bulk's HSE06 band edges through the electrostatic potential in that middle, with spin–orbit coupling in the valence edge. It and the interface energy are means of the cell's two interfaces. The interface energy is against the bulk semiconductor and the strained contact, whose strain energy is the learned potential's, at the chemical potentials given, which are in the middle of any range that is left free, and against the pure element for any added atoms. That with no reservoir has each cell at the potentials that favour it least, of those that the two crystals allow. A relaxation has settled once its forces are under 0.12 eV/Å and the next step promises under 0.03 eV, or once they are under 0.35 eV/Å and two steps have gained under 0.03 eV.", "check_against_measurements": {"summary": "The calculated electron barriers were compared with 84 published values, for cleanly laid metals and a few silicides on 16 semiconductors, and their difference between two semiconductors under one contact was 0.42 eV off (root mean square), or 0.38 eV without two partly finished cases. Diamond, SiC, GaN and ZnO were then set aside, as their barriers had been 0.6 to 1.2 eV off in separate checks of changing the contact, and on the other eleven it was 0.30 eV off, against 0.58 eV for predicting none, with barriers that were 0.16 eV too low on average, and nearly 0.4 eV on ZnS, ZnTe and CdTe. The difference between two contacts on one III–V crystal was worse than predicting none, and so was that between two nitrides or other such compounds on Si or Ge. On Ge, counting a later comparison, six of the seven contacts that were calculated under 0.35 eV measure 0.49 to 0.60. The ordered alloys, InAs, GaSb, AlSb, AlP, BP, BAs, BeTe, CdSe, the polar faces of CdS, compound contacts on any of these but Si and Ge, hole barriers, interface energies and the effect of changing the face are unchecked.", "properties": {"electron barrier": {"bar": "missed, with an error in a change of 0.42 eV, against a bar of 0.40 and 1.50 for predicting no change, once two partly finished cases are counted", "least_change_taken_as_resolved": "0.45 eV"}}, "failed": {"a barrier's change between two contacts on one III–V crystal": "an error in a change of 0.22 eV, against a bar of 0.40 and 0.17 for predicting no change", "a barrier's change between two nitrides or other such compounds on Si or Ge": "an error in a change of 0.36 eV, against a bar of 0.40 and 0.26 for predicting no change"}}, "notes": ["arsenic's chemical potential is against its layers as r²SCAN relaxed them, which lie much further apart than in grey arsenic", "every interface is clean and at 0 K; the search lets the outer 3 to 4 Å of each crystal mix, which for a reactive metal can take up most or all of the contact, as that may be only 11 Å thick", "the search is short and can miss the lowest arrangement, and the barriers have no image lowering or band bending", "the k-mesh is shifted to leave out the zone's centre, so states at a band's very edge aren't sampled; a negative barrier means that the Fermi level lies in the band, and its size is rough", "VASP supplied the band edges' small steps from the k-mesh to the true extrema, and the spin–orbit shift"], "caution": "Some of these results are doubtful; see the notes after them.", "electron_barrier_eV": 0.84, "hole_barrier_eV": 1.15, "hse06_band_gap_eV": 1.99, "interface_energy_J_per_m2": 1.83, "interface_energy_with_no_reservoir_J_per_m2": 2.12, "values_are": "means over the cells", "cells_without_a_result": 0, "barrier_standard_error_eV": 0.1, "barrier_standard_error_is": "from the difference between a cell's two interfaces", "chemical_potentials_against_the_elements_eV": {"Al": -0.63, "As": -0.63, "Ta": -0.69, "Si": -0.35}, "cells": [{"contact_face": "(10-10)", "contact_strains_percent": [4.3, -1.4], "area_angstrom2": 96.7, "formula": "Al48As54Si59Ta33", "electron_barrier_eV": 0.73, "hole_barrier_eV": 1.26, "interface_energy_J_per_m2": 1.59, "k_mesh": [4, 2, 1], "largest_force_eV_per_angstrom": 0.075, "relaxation_settled": true, "thickest_mixed_layer_angstrom": 0.0, "contact_atoms": 92, "contact_atoms_over_3.6_angstrom_from_the_semiconductors": 57, "structure_from_the_learned_potential": {"lattice_angstrom": [[8.028, 0.0, 0.0], [0.0, 12.041, 0.0], [0.68, -6.012, 38.36]], "species": ["Ta", "Ta", "Ta", "Si", "Si", "Si", "Si", "Si", "Si", "Si", "Si", "Si", "Ta", "Ta", "Ta", "Ta", "Ta", "Ta", "Si", "Si", "As", "As", "As", "As", "As", "As", "Al", "Al", "Al", "Al", "Al", "Al", "As", "As", "As", "As", "As", "As", "Al", "Al", "Al", "Al", "Al", "Al", "As", "As", "As", "As", "As", "As", "Al", "Al", "Al", "Al", "Al", "Al", "As", "As", "As", "As", "As", "As", "Al", "Al", "Al", "Al", "Al", "Al", "As", "As", "As", "As", "As", "As", "Al", "Al", "Al", "Al", "Al", "Al", "As", "As", "As", "As", "As", "As", "Al", "Al", "Al", "Al", "Al", "Al", "As", "As", "As", "As", "As", "As", "Al", "Al", "Al", "Al", "Al", "Al", "As", "As", "As", "As", "As", "As", "Al", "Al", "Al", "Al", "Al", "Al", "As", "As", "As", "As", "As", "As", "Si", "Si", "Si", "Ta", "Ta", "Ta", "Ta", "Ta", "Ta", "Si", "Si", "Si", "Si", "Si", "Si", "Si", "Si", "Si", "Ta", "Ta", "Ta", "Si", "Si", "Si", "Si", "Si", "Si", "Si", "Si", "Si", "Ta", "Ta", "Ta", "Ta", "Ta", "Ta", "Si", "Si", "Si", "Si", "Si", "Si", "Si", "Si", "Si", "Ta", "Ta", "Ta", "Si", "Si", "Si", "Si", "Si", "Si", "Si", "Si", "Si", "Ta", "Ta", "Ta", "Ta", "Ta", "Ta", "Si", "Si", "Si", "Si", "Si", "Si", "Si", "Si", "Si"], "cartesian_positions_angstrom": [[7.335, 12.035, -15.183], [4.666, 4.02, -15.18], [1.986, 8.027, -15.118], [3.58, 1.648, -14.63], [0.389, 2.37, -14.633], [0.892, 5.646, -14.469], [3.085, 10.411, -14.47], [6.218, 9.708, -14.456], [5.786, 6.351, -14.459], [0.669, 10.055, -13.963], [3.307, 5.996, -13.951], [6.001, 2.007, -13.928], [2.171, 3.502, -13.217], [1.792, 0.503, -13.221], [7.543, 7.752, -13.185], [4.46, 8.302, -13.185], [4.818, 11.808, -13.182], [7.182, 4.248, -13.182], [7.308, 11.948, -12.476], [4.687, 4.108, -12.468], [3.851, 1.811, -11.524], [0.146, 2.199, -11.531], [0.016, 9.782, -11.374], [4.007, 6.278, -11.361], [4.074, 10.062, -11.292], [7.971, 5.989, -11.3], [6.015, 2.007, -10.114], [1.973, 6.058, -9.957], [2.043, 9.993, -9.956], [6.03, 9.972, -9.892], [6.017, 6.078, -9.89], [1.997, 2.003, -9.887], [5.986, 3.979, -8.596], [6.055, 0.031, -8.599], [2.03, 4.038, -8.533], [1.98, 12.012, -8.532], [2.004, 8.026, -8.498], [6.023, 8.026, -8.426], [8.009, 4.005, -7.142], [4.031, 0.009, -7.144], [4.026, 3.994, -7.098], [8.012, 0.02, -7.097], [0.012, 8.028, -7.053], [4.001, 8.028, -7.057], [4.014, 1.99, -5.692], [4.016, 6.002, -5.679], [4.014, 10.058, -5.69], [8.027, 2.022, -5.691], [8.027, 5.996, -5.688], [8.025, 10.053, -5.678], [6.021, 10.034, -4.257], [6.021, 2.007, -4.257], [6.021, 6.021, -4.257], [2.007, 10.034, -4.257], [2.007, 2.007, -4.257], [2.007, 6.021, -4.257], [6.021, 0.0, -2.838], [6.021, 4.014, -2.838], [6.021, 8.028, -2.838], [2.007, 12.041, -2.838], [2.007, 4.014, -2.838], [2.007, 8.028, -2.838], [0.0, 8.028, -1.419], [0.0, 0.0, -1.419], [0.0, 4.014, -1.419], [4.014, 8.028, -1.419], [4.014, 0.0, -1.419], [4.014, 4.014, -1.419], [0.0, 10.034, 0.0], [0.0, 2.007, 0.0], [0.0, 6.021, 0.0], [4.014, 10.034, 0.0], [4.014, 2.007, 0.0], [4.014, 6.021, 0.0], [2.007, 6.021, 1.419], [2.007, 10.034, 1.419], [2.007, 2.007, 1.419], [6.021, 6.021, 1.419], [6.021, 10.034, 1.419], [6.021, 2.007, 1.419], [2.007, 8.028, 2.838], [2.007, 0.0, 2.838], [2.007, 4.014, 2.838], [6.021, 8.028, 2.838], [6.021, 0.0, 2.838], [6.021, 4.014, 2.838], [4.014, 4.014, 4.257], [4.014, 8.028, 4.257], [4.014, 0.0, 4.257], [8.028, 4.014, 4.257], [8.028, 8.028, 4.257], [8.028, 0.0, 4.257], [4.012, 6.02, 5.709], [4.003, 10.021, 5.687], [4.026, 2.02, 5.687], [8.026, 6.02, 5.689], [7.995, 10.03, 5.683], [8.061, 2.01, 5.684], [6.031, 6.051, 7.12], [1.994, 5.993, 7.12], [1.979, 10.022, 7.067], [6.05, 2.022, 7.07], [5.998, 9.964, 7.113], [2.031, 2.082, 7.112], [1.867, 8.024, 8.482], [6.16, 4.019, 8.486], [5.926, 8.021, 8.649], [2.101, 4.022, 8.65], [2.035, 0.025, 8.454], [6.0, 12.019, 8.457], [0.006, 0.003, 9.789], [3.806, 7.891, 9.99], [4.222, 4.149, 9.993], [-0.042, 7.895, 10.056], [8.069, 4.16, 10.057], [4.016, -0.005, 9.901], [7.734, 10.156, 11.357], [0.278, 1.893, 11.358], [3.23, 10.036, 11.305], [4.771, 2.001, 11.306], [2.506, 6.204, 11.466], [5.516, 5.841, 11.469], [-0.002, 6.028, 11.824], [2.58, 1.97, 12.406], [5.429, 10.082, 12.4], [6.888, 3.664, 12.893], [1.123, 8.39, 12.886], [1.505, 11.626, 12.948], [3.807, 4.323, 12.929], [6.504, 0.431, 12.952], [4.205, 7.731, 12.924], [1.322, 4.022, 13.722], [6.688, 8.034, 13.718], [4.004, 0.01, 13.802], [5.513, 5.758, 14.335], [2.5, 6.292, 14.333], [5.174, 2.304, 14.353], [2.84, 9.752, 14.348], [0.175, 1.745, 14.382], [7.837, 10.31, 14.377], [-0.009, 6.026, 14.943], [2.664, 2.009, 15.041], [5.346, 10.048, 15.035], [3.747, 4.386, 15.633], [6.429, 0.384, 15.638], [1.08, 8.388, 15.609], [6.932, 3.669, 15.618], [1.586, 11.675, 15.637], [4.266, 7.669, 15.629], [6.692, 8.024, 16.293], [1.323, 4.03, 16.299], [4.007, 0.008, 16.335], [5.562, 5.699, 17.023], [0.209, 1.694, 17.044], [2.882, 9.709, 17.026], [2.447, 6.352, 17.02], [5.13, 2.347, 17.039], [7.801, 10.366, 17.036], [-0.011, 6.024, 17.771], [2.667, 2.015, 17.822], [5.34, 10.041, 17.809], [4.183, 7.758, 18.405], [6.86, 3.755, 18.421], [1.506, 11.776, 18.428], [3.826, 4.292, 18.426], [6.503, 0.281, 18.435], [1.149, 8.299, 18.401], [6.682, 8.034, 19.079], [1.326, 4.022, 19.098], [4.003, 0.009, 19.107], [2.416, 6.397, 19.709], [5.095, 2.388, 19.733], [7.774, 10.415, 19.724], [5.589, 5.658, 19.719], [0.242, 1.644, 19.738], [2.918, 9.672, 19.713], [5.348, 10.037, 20.406], [-0.01, 6.031, 20.396], [2.671, 2.015, 20.442], [4.225, 7.705, 21.08], [6.898, 3.702, 21.128], [1.549, 11.727, 21.128], [1.105, 8.362, 21.079], [3.786, 4.344, 21.129], [6.464, 0.327, 21.132], [6.677, 8.034, 21.89], [1.327, 4.023, 21.878], [4.005, 0.003, 21.888], [2.843, 9.773, 22.488], [5.517, 5.757, 22.496], [0.152, 1.74, 22.519], [2.488, 6.293, 22.488], [5.181, 2.285, 22.518], [7.844, 10.313, 22.498]]}, "structure_relaxed_in_r2scan": {"lattice_angstrom": [[8.028, 0.0, 0.0], [0.0, 12.041, 0.0], [0.67, -6.014, 38.4]], "species": ["Ta", "Ta", "Ta", "Si", "Si", "Si", "Si", "Si", "Si", "Si", "Si", "Si", "Ta", "Ta", "Ta", "Ta", "Ta", "Ta", "Si", "Si", "As", "As", "As", "As", "As", "As", "Al", "Al", "Al", "Al", "Al", "Al", "As", "As", "As", "As", "As", "As", "Al", "Al", "Al", "Al", "Al", "Al", "As", "As", "As", "As", "As", "As", "Al", "Al", "Al", "Al", "Al", "Al", "As", "As", "As", "As", "As", "As", "Al", "Al", "Al", "Al", "Al", "Al", "As", "As", "As", "As", "As", "As", "Al", "Al", "Al", "Al", "Al", "Al", "As", "As", "As", "As", "As", "As", "Al", "Al", "Al", "Al", "Al", "Al", "As", "As", "As", "As", "As", "As", "Al", "Al", "Al", "Al", "Al", "Al", "As", "As", "As", "As", "As", "As", "Al", "Al", "Al", "Al", "Al", "Al", "As", "As", "As", "As", "As", "As", "Si", "Si", "Si", "Ta", "Ta", "Ta", "Ta", "Ta", "Ta", "Si", "Si", "Si", "Si", "Si", "Si", "Si", "Si", "Si", "Ta", "Ta", "Ta", "Si", "Si", "Si", "Si", "Si", "Si", "Si", "Si", "Si", "Ta", "Ta", "Ta", "Ta", "Ta", "Ta", "Si", "Si", "Si", "Si", "Si", "Si", "Si", "Si", "Si", "Ta", "Ta", "Ta", "Si", "Si", "Si", "Si", "Si", "Si", "Si", "Si", "Si", "Ta", "Ta", "Ta", "Ta", "Ta", "Ta", "Si", "Si", "Si", "Si", "Si", "Si", "Si", "Si", "Si"], "cartesian_positions_angstrom": [[7.344, 12.026, -15.196], [4.678, 4.032, -15.192], [1.997, 8.031, -15.125], [3.609, 1.663, -14.616], [0.382, 2.352, -14.616], [0.92, 5.653, -14.463], [3.073, 10.408, -14.466], [6.225, 9.695, -14.432], [5.797, 6.365, -14.431], [0.668, 10.034, -13.974], [3.326, 6.024, -13.971], [6.011, 2.008, -13.935], [2.175, 3.524, -13.21], [1.815, 0.492, -13.212], [7.596, 7.748, -13.188], [4.427, 8.312, -13.189], [4.826, 11.803, -13.191], [7.198, 4.252, -13.19], [7.288, 12.004, -12.471], [4.734, 4.052, -12.471], [3.834, 1.785, -11.514], [0.167, 2.229, -11.514], [0.016, 9.806, -11.367], [3.988, 6.254, -11.367], [4.087, 10.074, -11.287], [7.945, 5.984, -11.29], [6.014, 2.007, -10.144], [1.954, 6.049, -9.962], [2.05, 10.007, -9.962], [6.044, 10.0, -9.876], [5.99, 6.055, -9.877], [2.001, 2.007, -9.872], [5.986, 3.961, -8.585], [6.05, 0.054, -8.585], [2.026, 4.042, -8.522], [1.981, 12.014, -8.52], [2.003, 8.028, -8.508], [6.018, 8.028, -8.433], [8.005, 4.007, -7.14], [4.032, 0.007, -7.14], [4.025, 3.997, -7.097], [8.01, 0.017, -7.096], [0.011, 8.025, -7.067], [3.998, 8.03, -7.067], [4.013, 1.992, -5.683], [4.015, 6.009, -5.674], [4.013, 10.055, -5.682], [8.028, 2.022, -5.682], [8.028, 6.001, -5.682], [8.024, 10.047, -5.674], [6.021, 10.034, -4.257], [6.021, 2.007, -4.257], [6.021, 6.021, -4.257], [2.007, 10.034, -4.257], [2.007, 2.007, -4.257], [2.007, 6.021, -4.257], [6.021, 0.0, -2.838], [6.021, 4.014, -2.838], [6.021, 8.028, -2.838], [2.007, 12.041, -2.838], [2.007, 4.014, -2.838], [2.007, 8.028, -2.838], [0.0, 8.028, -1.419], [0.0, 0.0, -1.419], [0.0, 4.014, -1.419], [4.014, 8.028, -1.419], [4.014, 0.0, -1.419], [4.014, 4.014, -1.419], [0.0, 10.034, 0.0], [0.0, 2.007, 0.0], [0.0, 6.021, 0.0], [4.014, 10.034, 0.0], [4.014, 2.007, 0.0], [4.014, 6.021, 0.0], [2.007, 6.021, 1.419], [2.007, 10.034, 1.419], [2.007, 2.007, 1.419], [6.021, 6.021, 1.419], [6.021, 10.034, 1.419], [6.021, 2.007, 1.419], [2.007, 8.028, 2.838], [2.007, 0.0, 2.838], [2.007, 4.014, 2.838], [6.021, 8.028, 2.838], [6.021, 0.0, 2.838], [6.021, 4.014, 2.838], [4.014, 4.014, 4.257], [4.014, 8.028, 4.257], [4.014, 0.0, 4.257], [8.028, 4.014, 4.257], [8.028, 8.028, 4.257], [8.028, 0.0, 4.257], [4.013, 6.02, 5.697], [3.997, 10.021, 5.674], [4.03, 2.021, 5.675], [8.028, 6.021, 5.685], [7.995, 10.028, 5.668], [8.06, 2.014, 5.668], [6.027, 6.047, 7.125], [2.0, 5.996, 7.125], [1.974, 10.002, 7.068], [6.054, 2.041, 7.068], [5.996, 9.969, 7.1], [2.031, 2.076, 7.101], [1.867, 8.016, 8.509], [6.162, 4.027, 8.51], [5.908, 8.025, 8.629], [2.119, 4.02, 8.633], [2.023, 0.017, 8.422], [6.005, 12.027, 8.423], [0.001, 0.002, 9.772], [3.813, 7.914, 10.016], [4.217, 4.132, 10.016], [-0.088, 7.818, 10.062], [8.113, 4.227, 10.067], [4.014, 0.001, 9.85], [7.776, 10.158, 11.336], [0.241, 1.884, 11.341], [3.261, 10.105, 11.279], [4.752, 1.945, 11.282], [2.51, 6.18, 11.469], [5.504, 5.87, 11.466], [-0.007, 6.025, 11.842], [2.59, 1.94, 12.442], [5.428, 10.109, 12.429], [6.87, 3.708, 12.897], [1.145, 8.344, 12.894], [1.487, 11.618, 12.931], [3.821, 4.318, 12.94], [6.522, 0.438, 12.936], [4.196, 7.738, 12.933], [1.321, 4.013, 13.731], [6.693, 8.038, 13.723], [4.003, 0.006, 13.78], [5.519, 5.778, 14.314], [2.496, 6.274, 14.308], [5.172, 2.284, 14.328], [2.839, 9.77, 14.317], [0.165, 1.751, 14.366], [7.844, 10.305, 14.36], [-0.005, 6.027, 14.978], [2.667, 2.021, 15.078], [5.341, 10.036, 15.066], [3.756, 4.376, 15.635], [6.443, 0.374, 15.621], [1.091, 8.382, 15.61], [6.919, 3.675, 15.616], [1.571, 11.681, 15.618], [4.255, 7.678, 15.629], [6.692, 8.028, 16.316], [1.318, 4.026, 16.325], [4.008, 0.008, 16.343], [5.565, 5.7, 17.014], [0.197, 1.707, 17.036], [2.885, 9.722, 17.017], [2.443, 6.352, 17.009], [5.131, 2.336, 17.028], [7.811, 10.355, 17.028], [-0.009, 6.024, 17.809], [2.668, 2.013, 17.829], [5.346, 10.048, 17.821], [4.187, 7.754, 18.411], [6.854, 3.748, 18.436], [1.501, 11.771, 18.446], [3.827, 4.302, 18.441], [6.51, 0.284, 18.447], [1.152, 8.308, 18.404], [6.684, 8.038, 19.116], [1.323, 4.015, 19.125], [4.008, 0.009, 19.127], [2.421, 6.392, 19.723], [5.098, 2.381, 19.752], [7.778, 10.404, 19.743], [5.585, 5.669, 19.734], [0.237, 1.649, 19.759], [2.914, 9.674, 19.728], [5.34, 10.045, 20.428], [-0.007, 6.027, 20.421], [2.668, 2.016, 20.461], [4.225, 7.716, 21.105], [6.891, 3.718, 21.153], [1.536, 11.734, 21.155], [1.106, 8.351, 21.108], [3.802, 4.337, 21.149], [6.472, 0.314, 21.157], [6.679, 8.038, 21.917], [1.33, 4.029, 21.904], [4.007, -0.001, 21.904], [2.834, 9.75, 22.542], [5.508, 5.745, 22.554], [0.14, 1.738, 22.572], [2.499, 6.322, 22.54], [5.195, 2.292, 22.569], [7.856, 10.325, 22.556]]}}, {"contact_face": "(0001)", "contact_strains_percent": [0.8, -3.0], "area_angstrom2": 96.7, "formula": "Al48As48Si70Ta35", "electron_barrier_eV": 0.92, "hole_barrier_eV": 1.07, "interface_energy_J_per_m2": 2.08, "rough_electron_barriers_at_the_semiconductors_upper_and_lower_faces_from_the_field_in_its_middle_eV": [0.63, 1.22], "k_mesh": [4, 2, 1], "largest_force_eV_per_angstrom": 0.099, "relaxation_settled": true, "thickest_mixed_layer_angstrom": 0.0, "contact_atoms": 105, "contact_atoms_over_3.6_angstrom_from_the_semiconductors": 78, "structure_from_the_learned_potential": {"lattice_angstrom": [[-8.028, 0.0, 0.0], [-4.014, -12.041, 0.0], [-2.001, 4.425, 38.722]], "species": ["Si", "Si", "Si", "Si", "Si", "Si", "Si", "Ta", "Si", "Ta", "Si", "Si", "Ta", "Ta", "Ta", "Ta", "Ta", "Ta", "Ta", "Ta", "Si", "Si", "Si", "Si", "Si", "Si", "Si", "Si", "Si", "Si", "Al", "Al", "Al", "Al", "Al", "Al", "As", "As", "As", "As", "As", "As", "Al", "Al", "Al", "Al", "Al", "Al", "As", "As", "As", "As", "As", "As", "Al", "Al", "Al", "Al", "Al", "Al", "As", "As", "As", "As", "As", "As", "Al", "Al", "Al", "Al", "Al", "Al", "As", "As", "As", "As", "As", "As", "Al", "Al", "Al", "Al", "Al", "Al", "As", "As", "As", "As", "As", "As", "Al", "Al", "Al", "Al", "Al", "Al", "As", "As", "As", "As", "As", "As", "Al", "Al", "Al", "Al", "Al", "Al", "As", "As", "As", "As", "As", "As", "Al", "Al", "Al", "Al", "Al", "Al", "As", "As", "As", "As", "As", "As", "Si", "Si", "Si", "Si", "Ta", "Ta", "Ta", "Ta", "Si", "Si", "Si", "Si", "Si", "Si", "Ta", "Ta", "Ta", "Ta", "Ta", "Ta", "Si", "Si", "Si", "Si", "Si", "Si", "Si", "Si", "Si", "Si", "Si", "Si", "Si", "Si", "Si", "Si", "Si", "Si", "Si", "Si", "Ta", "Ta", "Ta", "Ta", "Ta", "Si", "Si", "Si", "Si", "Si", "Ta", "Ta", "Ta", "Ta", "Ta", "Si", "Si", "Si", "Si", "Si", "Ta", "Ta", "Ta", "Ta", "Ta", "Si", "Si", "Si", "Si", "Si", "Si", "Si", "Si", "Si", "Si"], "cartesian_positions_angstrom": [[-8.683, -11.312, -14.336], [-7.387, -8.762, -14.338], [-4.662, -8.884, -14.323], [-11.408, -11.192, -14.322], [-4.666, -4.066, -14.314], [-7.389, -3.966, -14.315], [-8.684, -6.502, -14.305], [-6.018, -11.23, -14.314], [-3.371, -6.351, -14.301], [-10.051, -8.843, -14.315], [-0.658, -1.683, -14.299], [-3.371, -1.53, -14.304], [-6.018, -6.418, -14.301], [-6.037, -1.613, -14.301], [-2.013, -4.016, -14.279], [-8.034, -10.038, -12.202], [-4.024, -7.622, -12.194], [-8.025, -0.423, -12.19], [-4.035, -2.764, -12.163], [-8.018, -5.274, -12.161], [-6.72, -7.709, -12.126], [-5.327, -0.326, -12.121], [-9.325, -7.636, -12.122], [-2.723, -0.397, -12.121], [-10.761, -10.08, -12.094], [-5.304, -10.001, -12.085], [-6.736, -2.885, -12.062], [-5.313, -5.152, -12.053], [-1.267, -2.821, -12.042], [-2.755, -5.22, -12.046], [-5.513, -2.075, -9.922], [-6.535, -5.954, -9.916], [-2.592, -2.158, -9.899], [-9.443, -5.876, -9.898], [-9.441, -9.982, -9.89], [-6.622, -10.099, -9.887], [-10.0, -7.958, -8.597], [-6.054, -8.036, -8.601], [-2.042, -0.075, -8.593], [-5.987, 0.002, -8.594], [-6.02, -4.013, -8.462], [-2.006, -4.017, -8.413], [-4.016, -8.02, -7.177], [-8.027, -0.012, -7.173], [-8.024, -8.002, -7.087], [-4.017, -0.027, -7.084], [-4.027, -4.073, -7.044], [-8.015, -3.957, -7.044], [-8.024, -6.0, -5.667], [-8.024, -1.955, -5.664], [-4.017, -6.077, -5.666], [-4.017, -2.031, -5.666], [-8.028, -10.035, -5.69], [-4.014, -10.036, -5.743], [-6.021, -10.034, -4.257], [-6.021, -6.021, -4.257], [-10.034, -10.034, -4.257], [-2.007, -6.021, -4.257], [-2.007, -2.007, -4.257], [-6.021, -2.007, -4.257], [-6.021, -8.028, -2.838], [-6.021, -4.014, -2.838], [-10.034, -8.028, -2.838], [-2.007, -4.014, -2.838], [-2.007, 0.0, -2.838], [-6.021, 0.0, -2.838], [-4.014, -12.041, -1.419], [-4.014, -8.028, -1.419], [-8.028, -12.041, -1.419], [-8.028, -8.028, -1.419], [-8.028, -4.014, -1.419], [-4.014, -4.014, -1.419], [-4.014, -10.034, 0.0], [-4.014, -6.021, 0.0], [-8.028, -10.034, 0.0], [-8.028, -6.021, 0.0], [-8.028, -2.007, 0.0], [-4.014, -2.007, 0.0], [-6.021, -2.007, 1.419], [-10.034, -10.034, 1.419], [-2.007, -2.007, 1.419], [-6.021, -10.034, 1.419], [-6.021, -6.021, 1.419], [-2.007, -6.021, 1.419], [-10.034, -12.041, 2.838], [-10.034, -8.028, 2.838], [-6.021, -12.041, 2.838], [-6.021, -8.028, 2.838], [-6.021, -4.014, 2.838], [-2.007, -4.014, 2.838], [-4.014, -4.014, 4.257], [-8.028, -12.041, 4.257], [-8.028, -4.014, 4.257], [-4.014, -12.041, 4.257], [-4.014, -8.028, 4.257], [-8.028, -8.028, 4.257], [-4.013, -2.007, 5.65], [-8.008, -10.036, 5.701], [-8.026, -2.007, 5.671], [-4.032, -10.032, 5.705], [-4.033, -6.02, 5.699], [-8.009, -6.023, 5.705], [-2.019, -1.971, 7.05], [-6.006, -2.038, 7.05], [-2.011, -6.016, 7.08], [-10.03, -10.037, 7.082], [-6.018, -6.034, 7.16], [-6.022, -10.018, 7.162], [-2.031, -3.96, 8.458], [-5.995, -0.051, 8.461], [-10.034, -8.025, 8.513], [-6.01, -3.981, 8.566], [-2.015, -0.031, 8.569], [-6.019, -8.026, 8.653], [-8.083, -3.9, 9.878], [-7.971, -0.114, 9.884], [-3.971, -3.993, 9.952], [-4.056, -0.01, 9.955], [-3.95, -8.105, 10.018], [-8.089, -7.941, 10.016], [-3.674, -10.229, 11.305], [-8.358, -5.822, 11.307], [-3.747, -6.026, 11.343], [-8.284, -10.016, 11.345], [-4.012, -2.002, 11.486], [-8.015, -2.012, 11.565], [-4.81, -10.373, 13.346], [-7.238, -5.654, 13.352], [-4.809, -5.506, 13.368], [-7.239, -10.528, 13.376], [-2.035, -5.65, 13.414], [-10.012, -10.388, 13.416], [-2.039, -0.894, 13.46], [-5.995, -3.102, 13.46], [-8.876, -3.288, 13.494], [-7.197, -0.702, 13.499], [-4.698, -0.643, 13.508], [-3.34, -3.35, 13.506], [-3.323, -8.098, 13.523], [-8.729, -7.937, 13.523], [-6.028, -8.019, 13.612], [-4.044, -6.801, 15.614], [-8.008, -9.236, 15.615], [-4.018, -1.998, 15.622], [-8.021, -4.414, 15.617], [-4.031, -11.62, 15.62], [-9.406, -6.862, 15.65], [-10.671, -9.17, 15.651], [-1.37, -2.06, 15.643], [-6.663, -1.93, 15.644], [-5.396, -4.426, 15.653], [-6.652, -11.607, 15.658], [-9.405, -11.646, 15.668], [-2.644, -4.387, 15.667], [-5.371, -9.294, 15.684], [-6.679, -6.737, 15.685], [-9.382, -4.34, 17.832], [-5.378, -1.93, 17.832], [-5.375, -11.573, 17.832], [-9.383, -9.156, 17.836], [-5.379, -6.754, 17.834], [-2.668, -6.881, 17.836], [-6.674, -4.46, 17.829], [-2.657, -2.06, 17.833], [-10.695, -11.692, 17.837], [-6.672, -9.283, 17.837], [-8.038, -6.815, 17.85], [-4.018, -4.404, 17.851], [-8.031, -1.996, 17.828], [-8.031, -11.632, 17.854], [-4.013, -9.222, 17.851], [-4.746, -5.608, 20.025], [-8.759, -3.196, 20.022], [-4.749, -0.794, 20.032], [-4.746, -10.428, 20.03], [-8.76, -8.022, 20.031], [-2.011, -5.61, 20.016], [-6.024, -3.202, 20.019], [-2.012, -0.793, 20.023], [-10.038, -10.43, 20.025], [-6.024, -8.02, 20.021], [-7.302, -5.607, 20.026], [-3.288, -3.196, 20.029], [-7.304, -0.795, 20.028], [-7.302, -10.427, 20.036], [-3.287, -8.019, 20.032], [-4.019, -6.815, 22.201], [-8.03, -4.404, 22.2], [-4.016, -1.998, 22.213], [-4.016, -11.631, 22.206], [-8.031, -9.222, 22.215], [-9.389, -6.869, 22.21], [-5.378, -4.459, 22.213], [-1.362, -2.053, 22.221], [-9.385, -11.685, 22.23], [-5.381, -9.28, 22.224], [-2.657, -4.346, 22.209], [-6.664, -1.938, 22.224], [-6.673, -11.574, 22.229], [-10.683, -9.165, 22.223], [-6.668, -6.757, 22.215]]}, "structure_relaxed_in_r2scan": {"lattice_angstrom": [[-8.028, 0.0, 0.0], [-4.014, -12.041, 0.0], [-2.005, 4.433, 38.793]], "species": ["Si", "Si", "Si", "Si", "Si", "Si", "Si", "Ta", "Si", "Ta", "Si", "Si", "Ta", "Ta", "Ta", "Ta", "Ta", "Ta", "Ta", "Ta", "Si", "Si", "Si", "Si", "Si", "Si", "Si", "Si", "Si", "Si", "Al", "Al", "Al", "Al", "Al", "Al", "As", "As", "As", "As", "As", "As", "Al", "Al", "Al", "Al", "Al", "Al", "As", "As", "As", "As", "As", "As", "Al", "Al", "Al", "Al", "Al", "Al", "As", "As", "As", "As", "As", "As", "Al", "Al", "Al", "Al", "Al", "Al", "As", "As", "As", "As", "As", "As", "Al", "Al", "Al", "Al", "Al", "Al", "As", "As", "As", "As", "As", "As", "Al", "Al", "Al", "Al", "Al", "Al", "As", "As", "As", "As", "As", "As", "Al", "Al", "Al", "Al", "Al", "Al", "As", "As", "As", "As", "As", "As", "Al", "Al", "Al", "Al", "Al", "Al", "As", "As", "As", "As", "As", "As", "Si", "Si", "Si", "Si", "Ta", "Ta", "Ta", "Ta", "Si", "Si", "Si", "Si", "Si", "Si", "Ta", "Ta", "Ta", "Ta", "Ta", "Ta", "Si", "Si", "Si", "Si", "Si", "Si", "Si", "Si", "Si", "Si", "Si", "Si", "Si", "Si", "Si", "Si", "Si", "Si", "Si", "Si", "Ta", "Ta", "Ta", "Ta", "Ta", "Si", "Si", "Si", "Si", "Si", "Ta", "Ta", "Ta", "Ta", "Ta", "Si", "Si", "Si", "Si", "Si", "Ta", "Ta", "Ta", "Ta", "Ta", "Si", "Si", "Si", "Si", "Si", "Si", "Si", "Si", "Si", "Si"], "cartesian_positions_angstrom": [[-8.68, -11.323, -14.352], [-7.382, -8.755, -14.351], [-4.65, -8.894, -14.324], [-11.414, -11.187, -14.324], [-4.661, -4.083, -14.329], [-7.385, -3.956, -14.328], [-8.686, -6.517, -14.316], [-6.03, -11.215, -14.355], [-3.363, -6.344, -14.294], [-10.033, -8.861, -14.358], [-0.654, -1.697, -14.291], [-3.357, -1.525, -14.316], [-6.021, -6.422, -14.354], [-6.026, -1.622, -14.353], [-2.008, -4.02, -14.311], [-8.031, -10.04, -12.267], [-4.01, -7.617, -12.192], [-8.032, -0.424, -12.188], [-4.029, -2.758, -12.209], [-8.014, -5.284, -12.208], [-6.648, -7.704, -12.131], [-5.395, -0.339, -12.134], [-9.362, -7.652, -12.124], [-2.689, -0.386, -12.123], [-10.743, -10.036, -12.062], [-5.317, -10.042, -12.058], [-6.707, -2.814, -12.063], [-5.337, -5.231, -12.065], [-1.243, -2.93, -11.983], [-2.772, -5.117, -11.989], [-5.563, -2.006, -9.956], [-6.487, -6.025, -9.956], [-2.566, -2.182, -9.925], [-9.473, -5.839, -9.921], [-9.45, -9.918, -9.9], [-6.602, -10.147, -9.9], [-9.997, -7.913, -8.576], [-6.061, -8.068, -8.582], [-2.045, -0.111, -8.576], [-5.981, 0.042, -8.584], [-6.021, -4.015, -8.512], [-2.007, -4.011, -8.374], [-4.018, -8.024, -7.172], [-8.024, -0.004, -7.174], [-8.025, -7.997, -7.077], [-4.018, -0.03, -7.078], [-4.044, -4.074, -7.054], [-7.998, -3.952, -7.054], [-8.017, -5.993, -5.659], [-8.017, -1.952, -5.661], [-4.024, -6.075, -5.662], [-4.025, -2.034, -5.659], [-8.028, -10.035, -5.679], [-4.014, -10.035, -5.73], [-6.021, -10.034, -4.257], [-6.021, -6.021, -4.257], [-10.034, -10.034, -4.257], [-2.007, -6.021, -4.257], [-2.007, -2.007, -4.257], [-6.021, -2.007, -4.257], [-6.021, -8.028, -2.838], [-6.021, -4.014, -2.838], [-10.034, -8.028, -2.838], [-2.007, -4.014, -2.838], [-2.007, 0.0, -2.838], [-6.021, 0.0, -2.838], [-4.014, -12.041, -1.419], [-4.014, -8.028, -1.419], [-8.028, -12.041, -1.419], [-8.028, -8.028, -1.419], [-8.028, -4.014, -1.419], [-4.014, -4.014, -1.419], [-4.014, -10.034, 0.0], [-4.014, -6.021, 0.0], [-8.028, -10.034, 0.0], [-8.028, -6.021, 0.0], [-8.028, -2.007, 0.0], [-4.014, -2.007, 0.0], [-6.021, -2.007, 1.419], [-10.034, -10.034, 1.419], [-2.007, -2.007, 1.419], [-6.021, -10.034, 1.419], [-6.021, -6.021, 1.419], [-2.007, -6.021, 1.419], [-10.034, -12.041, 2.838], [-10.034, -8.028, 2.838], [-6.021, -12.041, 2.838], [-6.021, -8.028, 2.838], [-6.021, -4.014, 2.838], [-2.007, -4.014, 2.838], [-4.014, -4.014, 4.257], [-8.028, -12.041, 4.257], [-8.028, -4.014, 4.257], [-4.014, -12.041, 4.257], [-4.014, -8.028, 4.257], [-8.028, -8.028, 4.257], [-4.015, -2.007, 5.643], [-8.019, -10.039, 5.693], [-8.029, -2.007, 5.672], [-4.029, -10.033, 5.7], [-4.023, -6.017, 5.692], [-8.013, -6.022, 5.699], [-2.028, -1.978, 7.054], [-6.002, -2.035, 7.054], [-2.008, -6.018, 7.095], [-10.035, -10.037, 7.097], [-6.013, -6.032, 7.144], [-6.029, -10.022, 7.146], [-2.021, -3.955, 8.474], [-6.013, -0.059, 8.476], [-10.034, -8.026, 8.519], [-5.976, -3.986, 8.549], [-2.054, -0.028, 8.551], [-6.022, -8.026, 8.613], [-8.037, -3.911, 9.858], [-8.023, -0.103, 9.865], [-3.962, -4.013, 9.987], [-4.071, 0.003, 9.985], [-3.978, -8.126, 10.0], [-8.063, -7.924, 10.003], [-3.712, -10.232, 11.283], [-8.333, -5.818, 11.286], [-3.768, -6.082, 11.319], [-8.276, -9.972, 11.317], [-4.018, -2.003, 11.469], [-8.02, -2.011, 11.621], [-4.861, -10.384, 13.305], [-7.178, -5.649, 13.306], [-4.794, -5.535, 13.355], [-7.246, -10.5, 13.354], [-2.041, -5.653, 13.422], [-10.007, -10.386, 13.419], [-2.076, -0.881, 13.542], [-5.951, -3.113, 13.54], [-8.959, -3.297, 13.455], [-7.103, -0.699, 13.458], [-4.686, -0.641, 13.488], [-3.344, -3.354, 13.487], [-3.343, -8.099, 13.503], [-8.698, -7.941, 13.504], [-6.021, -8.018, 13.655], [-4.04, -6.809, 15.629], [-8.002, -9.228, 15.631], [-4.014, -1.996, 15.624], [-8.004, -4.397, 15.579], [-4.04, -11.64, 15.581], [-9.404, -6.876, 15.629], [-10.666, -9.166, 15.63], [-1.361, -2.057, 15.642], [-6.668, -1.937, 15.641], [-5.372, -4.452, 15.659], [-6.672, -11.583, 15.66], [-9.414, -11.652, 15.662], [-2.629, -4.384, 15.661], [-5.375, -9.298, 15.7], [-6.67, -6.738, 15.698], [-9.375, -4.354, 17.832], [-5.378, -1.932, 17.847], [-5.379, -11.582, 17.835], [-9.388, -9.161, 17.846], [-5.381, -6.754, 17.852], [-2.656, -6.879, 17.845], [-6.662, -4.455, 17.833], [-2.651, -2.058, 17.846], [-10.693, -11.68, 17.836], [-6.663, -9.285, 17.852], [-8.039, -6.809, 17.868], [-4.005, -4.414, 17.873], [-8.028, -1.995, 17.839], [-8.036, -11.625, 17.876], [-4.005, -9.227, 17.868], [-4.746, -5.603, 20.053], [-8.754, -3.196, 20.046], [-4.745, -0.79, 20.059], [-4.747, -10.423, 20.054], [-8.757, -8.022, 20.054], [-2.008, -5.61, 20.036], [-6.018, -3.197, 20.043], [-2.008, -0.795, 20.043], [-10.036, -10.425, 20.047], [-6.023, -8.02, 20.045], [-7.297, -5.613, 20.05], [-3.285, -3.197, 20.051], [-7.299, -0.799, 20.051], [-7.299, -10.429, 20.06], [-3.284, -8.02, 20.053], [-4.021, -6.812, 22.229], [-8.023, -4.404, 22.225], [-4.016, -1.997, 22.248], [-4.012, -11.63, 22.228], [-8.028, -9.224, 22.249], [-9.396, -6.863, 22.242], [-5.383, -4.446, 22.249], [-1.368, -2.044, 22.25], [-9.389, -11.67, 22.265], [-5.39, -9.274, 22.261], [-2.646, -4.356, 22.241], [-6.653, -1.947, 22.259], [-6.665, -11.591, 22.263], [-10.675, -9.172, 22.252], [-6.662, -6.77, 22.25]]}}, {"contact_face": "(10-10)", "contact_strains_percent": [4.3, -1.4], "area_angstrom2": 96.7, "formula": "Al44As48Si66Ta36", "electron_barrier_eV": 0.86, "hole_barrier_eV": 1.13, "interface_energy_J_per_m2": 1.81, "rough_electron_barriers_at_the_semiconductors_upper_and_lower_faces_from_the_field_in_its_middle_eV": [0.77, 0.96], "k_mesh": [4, 2, 1], "largest_force_eV_per_angstrom": 0.066, "relaxation_settled": true, "thickest_mixed_layer_angstrom": 0.0, "contact_atoms": 102, "contact_atoms_over_3.6_angstrom_from_the_semiconductors": 70, "structure_from_the_learned_potential": {"lattice_angstrom": [[8.028, 0.0, 0.0], [0.0, 12.041, 0.0], [-2.001, 0.175, 37.549]], "species": ["Si", "Si", "Si", "Ta", "Ta", "Ta", "Ta", "Ta", "Ta", "Si", "Si", "Si", "Si", "Si", "Si", "Si", "Si", "Si", "Ta", "Ta", "Ta", "Al", "Al", "As", "As", "As", "As", "As", "As", "Al", "Al", "Al", "Al", "Al", "Al", "As", "As", "As", "As", "As", "As", "Al", "Al", "Al", "Al", "Al", "Al", "As", "As", "As", "As", "As", "As", "Al", "Al", "Al", "Al", "Al", "Al", "As", "As", "As", "As", "As", "As", "Al", "Al", "Al", "Al", "Al", "Al", "As", "As", "As", "As", "As", "As", "Al", "Al", "Al", "Al", "Al", "Al", "As", "As", "As", "As", "As", "As", "Al", "Al", "Al", "Al", "Al", "Al", "As", "As", "As", "As", "As", "As", "Al", "Al", "Al", "Al", "Al", "Al", "As", "As", "As", "As", "As", "As", "Si", "Si", "Si", "Ta", "Ta", "Ta", "Ta", "Ta", "Ta", "Si", "Si", "Si", "Si", "Si", "Si", "Si", "Si", "Si", "Ta", "Ta", "Ta", "Si", "Si", "Si", "Si", "Si", "Si", "Si", "Si", "Si", "Ta", "Ta", "Ta", "Ta", "Ta", "Ta", "Si", "Si", "Si", "Si", "Si", "Si", "Si", "Si", "Si", "Ta", "Ta", "Ta", "Si", "Si", "Si", "Si", "Si", "Si", "Si", "Si", "Si", "Ta", "Ta", "Ta", "Ta", "Ta", "Ta", "Si", "Si", "Si", "Si", "Si", "Si", "Si", "Si", "Si", "Ta", "Ta", "Ta", "Si", "Si", "Si", "Si", "Si", "Si"], "cartesian_positions_angstrom": [[2.004, 6.019, -13.166], [4.663, 10.02, -13.13], [7.375, 2.019, -13.128], [7.091, 9.684, -12.324], [4.948, 2.347, -12.327], [2.209, 10.35, -12.318], [1.802, 1.683, -12.314], [7.602, 6.342, -12.303], [4.435, 5.689, -12.301], [6.021, 12.04, -11.73], [0.576, 3.996, -11.518], [3.438, 8.044, -11.516], [0.954, 8.274, -11.132], [3.06, 3.758, -11.129], [3.608, 0.233, -11.062], [0.409, 11.796, -11.053], [5.826, 7.652, -10.907], [6.216, 4.381, -10.91], [2.008, 6.019, -10.47], [4.952, 10.099, -10.396], [7.086, 1.935, -10.392], [2.275, 10.152, -9.6], [1.733, 1.891, -9.598], [6.023, 12.034, -8.697], [5.83, 8.267, -8.604], [6.206, 3.771, -8.607], [1.818, 7.906, -8.548], [2.189, 4.139, -8.545], [2.01, 12.042, -8.115], [4.182, 3.988, -7.145], [7.853, 8.049, -7.145], [3.903, 7.981, -7.136], [0.106, 4.057, -7.136], [7.871, 12.018, -7.042], [4.175, 0.021, -7.043], [4.045, 2.032, -5.662], [4.032, 5.992, -5.708], [4.022, 9.998, -5.69], [8.018, 2.041, -5.689], [8.009, 6.047, -5.708], [7.997, 10.006, -5.662], [6.021, 10.034, -4.257], [6.021, 2.007, -4.257], [6.021, 6.021, -4.257], [2.007, 10.034, -4.257], [2.007, 2.007, -4.257], [2.007, 6.021, -4.257], [6.021, 0.0, -2.838], [6.021, 4.014, -2.838], [6.021, 8.028, -2.838], [2.007, 12.041, -2.838], [2.007, 4.014, -2.838], [2.007, 8.028, -2.838], [0.0, 8.028, -1.419], [0.0, 0.0, -1.419], [0.0, 4.014, -1.419], [4.014, 8.028, -1.419], [4.014, 0.0, -1.419], [4.014, 4.014, -1.419], [0.0, 10.034, 0.0], [0.0, 2.007, 0.0], [0.0, 6.021, 0.0], [4.014, 10.034, 0.0], [4.014, 2.007, 0.0], [4.014, 6.021, 0.0], [2.007, 6.021, 1.419], [2.007, 10.034, 1.419], [2.007, 2.007, 1.419], [6.021, 6.021, 1.419], [6.021, 10.034, 1.419], [6.021, 2.007, 1.419], [2.007, 8.028, 2.838], [2.007, 0.0, 2.838], [2.007, 4.014, 2.838], [6.021, 8.028, 2.838], [6.021, 0.0, 2.838], [6.021, 4.014, 2.838], [4.014, 4.014, 4.257], [4.014, 8.028, 4.257], [4.014, 0.0, 4.257], [8.028, 4.014, 4.257], [8.028, 8.028, 4.257], [8.028, 0.0, 4.257], [3.982, 6.023, 5.74], [3.961, 10.021, 5.657], [4.089, 2.023, 5.667], [7.995, 6.024, 5.688], [8.024, 10.026, 5.67], [8.072, 2.006, 5.711], [5.982, 10.016, 7.007], [2.105, 2.022, 7.07], [1.979, 9.977, 7.11], [6.06, 2.088, 7.128], [6.019, 6.012, 7.147], [1.931, 6.065, 7.148], [6.087, 12.029, 8.408], [2.224, 12.012, 8.46], [5.88, 8.07, 8.475], [2.029, 4.013, 8.492], [1.811, 8.059, 8.681], [6.115, 4.036, 8.691], [0.137, 0.021, 9.656], [4.218, 11.636, 9.911], [4.025, 4.243, 10.004], [3.884, 7.823, 10.035], [7.708, 8.26, 10.136], [0.175, 3.836, 10.146], [2.448, 5.814, 11.426], [7.764, 1.672, 11.429], [5.044, 9.778, 11.433], [5.727, 6.498, 11.442], [3.019, 2.519, 11.507], [0.381, 10.528, 11.528], [4.025, 0.37, 12.219], [1.395, 8.181, 12.317], [6.673, 4.327, 12.329], [6.932, 8.519, 12.86], [1.127, 3.84, 12.881], [3.84, 7.847, 12.897], [4.226, 4.518, 12.956], [6.504, 11.867, 12.983], [1.552, 0.497, 13.011], [2.706, 10.2, 13.68], [0.022, 6.186, 13.682], [5.372, 2.181, 13.684], [5.125, 9.821, 14.356], [2.431, 5.796, 14.378], [5.615, 6.584, 14.38], [7.785, 1.788, 14.397], [2.933, 2.579, 14.397], [0.265, 10.613, 14.427], [4.024, 0.166, 14.963], [1.355, 8.196, 14.985], [6.696, 4.188, 14.992], [4.214, 4.462, 15.679], [6.9, 8.474, 15.655], [1.538, 0.45, 15.684], [3.837, 7.926, 15.665], [6.509, 11.938, 15.673], [1.148, 3.911, 15.668], [0.009, 6.196, 16.247], [2.694, 10.206, 16.25], [5.353, 2.173, 16.253], [5.584, 6.524, 17.057], [0.237, 10.533, 17.073], [2.906, 2.504, 17.064], [5.147, 9.874, 17.051], [7.807, 1.848, 17.069], [2.462, 5.859, 17.058], [6.697, 4.188, 17.756], [1.348, 8.196, 17.753], [4.023, 0.167, 17.755], [3.774, 7.83, 18.446], [6.449, 11.841, 18.45], [1.098, 3.816, 18.446], [6.947, 8.567, 18.446], [1.595, 0.543, 18.453], [4.271, 4.556, 18.45], [0.009, 6.189, 19.067], [2.683, 10.2, 19.068], [5.362, 2.176, 19.069], [5.54, 6.47, 19.751], [0.188, 10.481, 19.759], [2.866, 2.456, 19.752], [5.18, 9.932, 19.748], [7.857, 1.907, 19.76], [2.505, 5.919, 19.753], [1.342, 8.199, 20.359], [4.02, 0.172, 20.349], [6.699, 4.189, 20.36], [6.913, 8.528, 21.138], [1.57, 0.497, 21.143], [4.245, 4.517, 21.147], [6.47, 11.883, 21.143], [1.127, 3.852, 21.14], [3.797, 7.864, 21.147], [0.006, 6.191, 21.819], [2.678, 10.199, 21.828], [5.36, 2.182, 21.829], [5.087, 9.835, 22.531], [7.781, 1.816, 22.536], [2.428, 5.814, 22.541], [0.257, 10.57, 22.538], [2.952, 2.55, 22.532], [5.61, 6.57, 22.541], [1.364, 8.188, 23.154], [4.02, 0.169, 23.12], [6.675, 4.191, 23.153], [6.889, 8.496, 23.808], [1.524, 0.441, 23.833], [4.192, 4.484, 23.85], [6.513, 11.95, 23.838], [1.148, 3.893, 23.812], [3.846, 7.904, 23.852]]}, "structure_relaxed_in_r2scan": {"lattice_angstrom": [[8.028, 0.0, 0.0], [0.0, 12.041, 0.0], [-1.991, 0.17, 37.593]], "species": ["Si", "Si", "Si", "Ta", "Ta", "Ta", "Ta", "Ta", "Ta", "Si", "Si", "Si", "Si", "Si", "Si", "Si", "Si", "Si", "Ta", "Ta", "Ta", "Al", "Al", "As", "As", "As", "As", "As", "As", "Al", "Al", "Al", "Al", "Al", "Al", "As", "As", "As", "As", "As", "As", "Al", "Al", "Al", "Al", "Al", "Al", "As", "As", "As", "As", "As", "As", "Al", "Al", "Al", "Al", "Al", "Al", "As", "As", "As", "As", "As", "As", "Al", "Al", "Al", "Al", "Al", "Al", "As", "As", "As", "As", "As", "As", "Al", "Al", "Al", "Al", "Al", "Al", "As", "As", "As", "As", "As", "As", "Al", "Al", "Al", "Al", "Al", "Al", "As", "As", "As", "As", "As", "As", "Al", "Al", "Al", "Al", "Al", "Al", "As", "As", "As", "As", "As", "As", "Si", "Si", "Si", "Ta", "Ta", "Ta", "Ta", "Ta", "Ta", "Si", "Si", "Si", "Si", "Si", "Si", "Si", "Si", "Si", "Ta", "Ta", "Ta", "Si", "Si", "Si", "Si", "Si", "Si", "Si", "Si", "Si", "Ta", "Ta", "Ta", "Ta", "Ta", "Ta", "Si", "Si", "Si", "Si", "Si", "Si", "Si", "Si", "Si", "Ta", "Ta", "Ta", "Si", "Si", "Si", "Si", "Si", "Si", "Si", "Si", "Si", "Ta", "Ta", "Ta", "Ta", "Ta", "Ta", "Si", "Si", "Si", "Si", "Si", "Si", "Si", "Si", "Si", "Ta", "Ta", "Ta", "Si", "Si", "Si", "Si", "Si", "Si"], "cartesian_positions_angstrom": [[2.007, 6.021, -13.179], [4.674, 10.037, -13.139], [7.367, 2.005, -13.139], [7.099, 9.651, -12.309], [4.943, 2.39, -12.31], [2.215, 10.361, -12.327], [1.799, 1.681, -12.326], [7.592, 6.361, -12.301], [4.45, 5.682, -12.301], [6.021, 12.042, -11.704], [0.587, 4.008, -11.518], [3.428, 8.036, -11.516], [0.944, 8.272, -11.093], [3.072, 3.768, -11.093], [3.598, 0.249, -11.032], [0.415, 11.792, -11.031], [5.795, 7.671, -10.905], [6.246, 4.369, -10.905], [2.008, 6.02, -10.477], [4.944, 10.107, -10.378], [7.099, 1.935, -10.379], [2.276, 10.17, -9.618], [1.741, 1.869, -9.618], [6.021, 12.042, -8.693], [5.824, 8.264, -8.607], [6.217, 3.778, -8.607], [1.822, 7.898, -8.552], [2.19, 4.142, -8.552], [2.007, 12.04, -8.114], [4.192, 4.004, -7.161], [7.848, 8.037, -7.161], [3.9, 8.011, -7.135], [0.113, 4.031, -7.135], [7.85, 11.987, -7.039], [4.191, 0.054, -7.04], [4.043, 2.059, -5.655], [4.028, 6.004, -5.709], [4.021, 10.025, -5.686], [8.021, 2.017, -5.686], [8.013, 6.038, -5.708], [7.998, 9.982, -5.655], [6.021, 10.034, -4.257], [6.021, 2.007, -4.257], [6.021, 6.021, -4.257], [2.007, 10.034, -4.257], [2.007, 2.007, -4.257], [2.007, 6.021, -4.257], [6.021, 0.0, -2.838], [6.021, 4.014, -2.838], [6.021, 8.028, -2.838], [2.007, 12.041, -2.838], [2.007, 4.014, -2.838], [2.007, 8.028, -2.838], [0.0, 8.028, -1.419], [0.0, 0.0, -1.419], [0.0, 4.014, -1.419], [4.014, 8.028, -1.419], [4.014, 0.0, -1.419], [4.014, 4.014, -1.419], [0.0, 10.034, 0.0], [0.0, 2.007, 0.0], [0.0, 6.021, 0.0], [4.014, 10.034, 0.0], [4.014, 2.007, 0.0], [4.014, 6.021, 0.0], [2.007, 6.021, 1.419], [2.007, 10.034, 1.419], [2.007, 2.007, 1.419], [6.021, 6.021, 1.419], [6.021, 10.034, 1.419], [6.021, 2.007, 1.419], [2.007, 8.028, 2.838], [2.007, 0.0, 2.838], [2.007, 4.014, 2.838], [6.021, 8.028, 2.838], [6.021, 0.0, 2.838], [6.021, 4.014, 2.838], [4.014, 4.014, 4.257], [4.014, 8.028, 4.257], [4.014, 0.0, 4.257], [8.028, 4.014, 4.257], [8.028, 8.028, 4.257], [8.028, 0.0, 4.257], [3.978, 6.022, 5.726], [3.968, 10.018, 5.647], [4.063, 2.026, 5.662], [7.993, 6.025, 5.685], [8.022, 10.027, 5.662], [8.053, 2.011, 5.691], [5.981, 10.003, 7.016], [2.07, 2.039, 7.068], [1.984, 9.987, 7.096], [6.044, 2.075, 7.112], [6.01, 6.015, 7.143], [1.934, 6.061, 7.148], [6.049, 12.027, 8.39], [2.189, 12.025, 8.427], [5.874, 8.061, 8.503], [2.006, 4.021, 8.517], [1.807, 8.065, 8.656], [6.104, 4.025, 8.657], [0.105, -0.03, 9.638], [4.166, 11.718, 9.914], [4.042, 4.153, 10.007], [3.844, 7.863, 10.057], [7.732, 8.287, 10.153], [0.124, 3.798, 10.161], [2.502, 5.792, 11.4], [7.76, 1.612, 11.394], [5.044, 9.832, 11.45], [5.729, 6.537, 11.454], [2.988, 2.493, 11.511], [0.383, 10.535, 11.539], [4.048, 0.318, 12.256], [1.396, 8.203, 12.316], [6.697, 4.323, 12.33], [6.939, 8.532, 12.892], [1.153, 3.841, 12.91], [3.844, 7.859, 12.902], [4.238, 4.505, 12.948], [6.509, 11.839, 12.974], [1.563, 0.516, 12.988], [2.706, 10.212, 13.678], [0.016, 6.19, 13.711], [5.383, 2.179, 13.67], [5.121, 9.838, 14.345], [2.437, 5.826, 14.337], [5.616, 6.544, 14.353], [7.792, 1.799, 14.361], [2.96, 2.548, 14.374], [0.278, 10.591, 14.405], [4.037, 0.164, 14.991], [1.361, 8.202, 15.005], [6.715, 4.187, 15.014], [4.215, 4.459, 15.65], [6.892, 8.469, 15.646], [1.536, 0.463, 15.661], [3.858, 7.92, 15.642], [6.535, 11.924, 15.655], [1.182, 3.9, 15.645], [0.02, 6.189, 16.284], [2.698, 10.209, 16.282], [5.367, 2.173, 16.283], [5.572, 6.504, 17.058], [0.234, 10.522, 17.079], [2.908, 2.491, 17.071], [5.162, 9.89, 17.06], [7.828, 1.862, 17.068], [2.49, 5.878, 17.055], [6.71, 4.185, 17.776], [1.356, 8.201, 17.768], [4.035, 0.17, 17.778], [3.783, 7.841, 18.459], [6.457, 11.853, 18.461], [1.106, 3.824, 18.458], [6.961, 8.556, 18.46], [1.605, 0.53, 18.462], [4.28, 4.542, 18.46], [0.021, 6.189, 19.077], [2.693, 10.201, 19.08], [5.371, 2.18, 19.084], [5.546, 6.468, 19.763], [0.191, 10.482, 19.771], [2.87, 2.456, 19.767], [5.193, 9.926, 19.761], [7.873, 1.901, 19.768], [2.519, 5.912, 19.761], [1.356, 8.196, 20.403], [4.03, 0.17, 20.384], [6.706, 4.185, 20.402], [6.914, 8.528, 21.178], [1.571, 0.491, 21.175], [4.242, 4.51, 21.18], [6.491, 11.891, 21.175], [1.147, 3.857, 21.177], [3.822, 7.872, 21.178], [0.017, 6.191, 21.839], [2.691, 10.2, 21.847], [5.371, 2.182, 21.848], [5.107, 9.838, 22.593], [7.8, 1.814, 22.582], [2.44, 5.824, 22.592], [0.26, 10.568, 22.583], [2.954, 2.546, 22.595], [5.621, 6.557, 22.592], [1.364, 8.194, 23.187], [4.031, 0.17, 23.14], [6.697, 4.188, 23.187], [6.896, 8.473, 23.858], [1.549, 0.421, 23.89], [4.217, 4.47, 23.876], [6.512, 11.96, 23.888], [1.165, 3.911, 23.859], [3.844, 7.914, 23.874]]}}], "notes_on_the_results": {"notes": ["in cells 1 and 3 the two interfaces together are rich in the semiconductor's anions, as the search could choose among a face's endings and add atoms; a real contact with fewer to draw on could have another barrier", "the search could add or remove atoms at the chemical potentials given, as if from a reservoir, and the interface energy includes what that gained; had the two crystals been their only source, with pure elements left over, the same cells would give 2.12 J/m², or less if those elements reacted in turn"]}, "run_times": ["structure search with the learned potential PET-MAD, 3 runs (194 to 201 atoms): 1,232 to 1,468 s each on 16 vCPUs (AMD EPYC).", "r²SCAN relaxation in our DFT code, 3 runs (194 to 201 atoms): 252 to 1,473 s each on 16 vCPUs (AMD EPYC, Intel Xeon).", "r²SCAN single point in our DFT code (194 atoms): 768 s on 16 vCPUs (AMD EPYC).", "r²SCAN single point in our DFT code, 2 runs (194 to 201 atoms): 378 to 526 s each on 16 vCPUs (AMD EPYC, Intel Xeon)."]}